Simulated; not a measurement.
{"compound": "Zr(C7H13N2)2(NMe2)2", "formula": "C18H38N6Zr", "g_per_mol": 429.8, "ligands_with_charges_guessed_from_their_bond_lengths": {"C7H13N2": "CN=C(C)C=C(C)[N-]C, bound by 2 N", "NMe2": "C[N-]C, bound by 1 N"}, "crystal": "The start is a measured structure (at 153 K, Pier Luigi Franceschini et al., 2003, doi:10.1021/ic034328f; COD 4312381). As it's used here, it's in P2_1/c and is made of molecules, with 4 C18H38N6Zr in a primitive cell.", "method": "Plane-wave PAW DFT in VASP 6.6.1, at 520 eV, without spin–orbit coupling. rev-vdW-DF2 relaxed the crystal, with its cell and in its starting symmetry unless a mode at Γ proved clearly unstable, and the free molecule. r²SCAN-D4, r²SCAN+rVV10 and, in all but the dearest crystals, PBE0-D4 are single points on those structures. The compound is taken to stay this crystal and to evaporate whole: melting, other crystal forms, the loss of a ligand and decomposition weren't calculated, so a value doesn't show that it can be sublimed. Each molecule is in a cube that keeps it over 9 Å from its images, with a dipole correction. The crystal's k-mesh is 2×2×1 for its energies, in a primitive cell of 9.9×13.2×16.6 Å, and repeats over at least 10.5 Å for its relaxation. PBE0's exact exchange is cut off at 7 Å in both phases. No larger or smaller molecule was tried in the vapour. Its vibrations weren't calculated, so it has no vapour pressure, and the crystal's stability is untested.", "known_errors": ["In a check against measurements, rev-vdW-DF2 met our marks for enthalpies and temperatures, but missed our mark for changes between like compounds. They're mostly halides, carbonyls, cyclopentadienyls and β-diketonates, with no amide or alkoxide. Some vibrations, single points and gases' shapes were redone after its first scores.", "On 69 measured crystals the enthalpy's mean error was 13% in rev-vdW-DF2, 13% in r²SCAN-D4, 19% in r²SCAN+rVV10 and 11% in PBE0-D4, with biases of +8%, +3%, +17% and +3%. Part of that is the measurements', as two of one compound differ by 13% on average, in the 39 that have several. In rev-vdW-DF2 the change between 92 like pairs was off by 14 kJ/mol (81% of its mean size), with the right sign in 40 of the 53 changes of 10 kJ/mol or more.", "On 29, the kelvins at which a measured pressure is reached were off by 8%, 12%, 8% and 12%, in that order of methods, and the pressures by a mean 1.0, 1.6, 1.0 and 1.7 powers of ten. For the 16 metal-organics, hypothetical packings included, log10 of the calculated pressure over the measured one averaged +1.2, +1.9, +0.1 and +2.4, and 9 M(acac)3's entropies of sublimation were 12 to 20% too high, which r²SCAN+rVV10's high enthalpies offset.", "Hypothetical packings were off by 24% in 25 enthalpies and 15% in 6 temperatures, in rev-vdW-DF2. The worst temperature, ZrBr4's, was off by -44%.", "A second DFT program, our DFT code, repeated 44 early crystals' static energies on the same structures. It differed by a mean 1.5% in r²SCAN+rVV10, but was always lower in rev-vdW-DF2: by 4 to 7% for compounds with carbon, and by up to 18% for halides.", "In small crystals, 680 eV (six tested) or finer grids (five) moved the static energies by 0.6% at most. Another 3 Å on the least vacuum and the mesh's least repeat (eleven) moved them by up to 0.3%, or 2% in SbI3. A larger cell for the vibrations moved six crystals' entropies by up to 1.6%, and their lowest optical modes by up to 7%, but in 39 whose first cell had forces of over 0.04 eV/Å it moved the entropy by up to 6%, and in 17 of those a low mode by 10 to 58%. ", "For a random 30 early molecules of over 35 atoms, a longer search of the gas's shapes, from another seed, gained at most 0.6 kJ/mol (0.3% of the static energy). "], "spin": {"net_unpaired_electrons": "0", "about": "No other spin of the crystal's own molecule was calculated."}, "sublimation": [{"change": "Zr(C7H13N2)2(NMe2)2, crystal → Zr(C7H13N2)2(NMe2)2, gas", "static_energy_kJ_per_mol": {"rev-vdW-DF2": 136.8, "r²SCAN-D4": 121.5, "r²SCAN+rVV10": 143.9, "PBE0-D4": 110.5, "range": "33.4 kJ/mol, 26% of their mean size"}, "enthalpy_at_298_K_kJ_per_mol_guessed_as_2RT_less": {"rev-vdW-DF2": 131.9, "r²SCAN-D4": 116.5, "r²SCAN+rVV10": 139.0, "PBE0-D4": 105.6, "range": "33.4 kJ/mol, 27% of their mean size"}}], "parts_of_the_first_static_energy_kJ_per_mol": {"parting_the_rigid_molecules_in_rev-vdW-DF2": 141.9, "their_relaxing_in_the_gas_in_rev-vdW-DF2": -5.1, "the_D4_term_of_r²SCAN-D4": 85.0, "the_D4_term_of_PBE0-D4": 133.0}, "in_rev-vdW-DF2": {"mean_bonds_Å": {"measured": {"Zr–N": 2.214}, "relaxed_crystal": {"Zr–N": 2.228}, "gas": {"Zr–N": 2.223}}, "crystal": {"density_g_per_cm3": 1.342, "short_contacts_between_molecules_Å": {"H···H": 2.09, "C···H": 2.78, "C···C": 3.49}, "space_group": "P2_1/c", "hall_symbol": "-P 2ybc", "cell_Å_and_degrees": [9.878, 13.181, 17.698, 90.0, 112.639, 90.0], "fractional_sites": "Zr 0.6838 0.3592 0.2140; N 0.6170 0.3855 0.3200; N 0.7897 0.5151 0.2623; N 0.8934 0.2947 0.3157; N 0.8454 0.3597 0.1533; N 0.4999 0.4330 0.1247; N 0.6000 0.2110 0.1788; C 0.8192 0.4910 0.4031; C 0.0685 0.3796 0.2729; C 0.6979 0.4284 0.3918; C 0.8513 0.5405 0.3410; C 0.0288 0.3280 0.3314; C 0.9874 0.3848 0.1881; C 0.6551 0.4150 0.4645; C 0.9537 0.6303 0.3673; C 0.1505 0.3072 0.4134; C 0.0680 0.4182 0.1349; C 0.4804 0.3356 0.3129; C 0.8105 0.5844 0.2032; C 0.8723 0.2278 0.3760; C 0.7806 0.3508 0.0642; C 0.4092 0.3960 0.0436; C 0.4488 0.5328 0.1369; C 0.4467 0.1807 0.1441; C 0.6913 0.1214 0.1890; H 0.8785 0.5184 0.4653; H 0.1814 0.4066 0.2941; H 0.5528 0.4569 0.4548; H 0.7409 0.4448 0.5204; H 0.6346 0.3349 0.4746; H 0.0450 0.6228 0.3464; H 0.9992 0.6388 0.4342; H 0.8956 0.7008 0.3396; H 0.1199 0.3319 0.4643; H 0.2522 0.3463 0.4189; H 0.1745 0.2253 0.4221; H 0.0732 0.3568 0.0937; H 0.1807 0.4413 0.1725; H 0.0114 0.4824 0.0952; H 0.4999 0.2606 0.3436; H 0.4122 0.3230 0.2478; H 0.4158 0.3820 0.3389; H 0.7724 0.6622 0.2081; H 0.7470 0.5566 0.1409; H 0.9269 0.5899 0.2109; H 0.7585 0.2000 0.3519; H 0.8919 0.2676 0.4343; H 0.9457 0.1609 0.3899; H 0.7766 0.4242 0.0331; H 0.6673 0.3231 0.0451; H 0.8408 0.2964 0.0411; H 0.2915 0.3914 0.0353; H 0.4431 0.3196 0.0327; H 0.4134 0.4467 0.9944; H 0.4634 0.5905 0.0947; H 0.5087 0.5592 0.2000; H 0.3297 0.5320 0.1251; H 0.4177 0.1436 0.0834; H 0.3731 0.2462 0.1355; H 0.4206 0.1246 0.1834; H 0.8084 0.1416 0.2158; H 0.6689 0.0826 0.1296; H 0.6706 0.0644 0.2297"}, "gas": {"Zr(C7H13N2)2(NMe2)2": {"search": "The learned potential OrbMol-v2 relaxed 32 shaken starts, with any groups turned, and no other isomer tried. DFT relaxed the shape that it has in the crystal's start, and the potential's lowest. They ended within 0.3 kJ/mol.", "ligand_atoms_at_bonding_distance": "Zr has 6 N", "dipole_D": 2.11, "structure_Å": "Zr 0.624 0.219 0.251; N 1.162 -0.954 -1.578; N -0.951 0.954 -1.274; N -0.807 -1.570 0.566; N -0.861 1.059 1.700; N 1.868 1.861 -0.246; N 1.902 -0.541 1.762; C -1.011 -1.040 -2.625; C -2.775 -0.285 1.103; C 0.313 -1.483 -2.467; C -1.560 0.179 -2.163; C -2.126 -1.470 0.680; C -2.180 0.830 1.716; C 0.783 -2.591 -3.381; C -2.875 0.609 -2.773; C -3.007 -2.668 0.408; C -3.094 1.782 2.452; C 2.573 -1.329 -1.660; C -1.469 2.305 -1.077; C -0.236 -2.903 0.391; C -0.331 2.114 2.562; C 2.707 2.631 0.655; C 1.979 2.394 -1.595; C 3.353 -0.509 1.782; C 1.409 -1.207 2.957; H -1.620 -1.599 -3.336; H -3.864 -0.321 1.130; H 1.531 -2.220 -4.102; H -0.055 -3.008 -3.953; H 1.266 -3.405 -2.814; H -3.602 0.868 -1.986; H -3.299 -0.186 -3.399; H -2.748 1.506 -3.402; H -2.777 -3.102 -0.580; H -4.068 -2.393 0.436; H -2.841 -3.463 1.154; H -2.926 1.731 3.540; H -4.147 1.537 2.263; H -2.914 2.827 2.151; H 2.752 -2.368 -1.321; H 3.158 -0.663 -1.012; H 2.975 -1.231 -2.684; H -1.538 2.865 -2.027; H -0.787 2.856 -0.413; H -2.472 2.304 -0.610; H 0.860 -2.830 0.442; H -0.504 -3.346 -0.587; H -0.565 -3.601 1.181; H -0.585 3.126 2.192; H 0.764 2.036 2.589; H -0.694 2.030 3.601; H 3.766 2.650 0.313; H 2.695 2.207 1.670; H 2.379 3.691 0.721; H 1.650 3.455 -1.649; H 1.365 1.810 -2.296; H 3.032 2.371 -1.953; H 3.739 -0.023 2.705; H 3.751 0.049 0.922; H 3.790 -1.532 1.760; H 0.309 -1.224 2.969; H 1.759 -0.694 3.880; H 1.770 -2.258 3.025"}}}, "run_times": ["r²SCAN single point on a molecule, to choose its spin, in VASP (63 atoms): 84 s on 16 vCPUs (AMD EPYC).", "rev-vdW-DF2 relaxation of a crystal and its cell in VASP (252 atoms): 1,551 s on 32 vCPUs (AMD EPYC).", "single points on a crystal, up to r²SCAN+rVV10, in VASP (252 atoms): 587 s on 32 vCPUs (Intel Xeon).", "single points on a crystal, up to PBE0, in VASP (252 atoms): 4,488 s on 32 vCPUs (AMD EPYC).", "rev-vdW-DF2 single point on a molecule in its crystal's shape, in VASP (63 atoms): 122 s on 16 vCPUs (AMD EPYC).", "a search of a molecule's shapes, with the learned potential OrbMol-v2 (63 atoms): 190 s on 8 vCPUs (AMD EPYC).", "rev-vdW-DF2 relaxation of a molecule in VASP, 2 runs (63 atoms): 529 to 818 s each on 16 vCPUs (AMD EPYC).", "single points on a molecule, up to r²SCAN+rVV10, in VASP (63 atoms): 488 s on 16 vCPUs (AMD EPYC).", "single points on a molecule, up to PBE0, in VASP (63 atoms): 612 s on 16 vCPUs (Intel Xeon)."]}